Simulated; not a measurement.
{"step": "CH3CH(CH3)NCCH3* → CH3CH(CH3)NCCH2* + H*", "face": "η₂-CuAl(001)", "about": "Part of a network of reactions for the thermal atomic layer deposition of CuAl on itself. The slab was cut from the crystal at rev-vdW-DF2's lattice (a = 12.064, b = 4.085, c = 6.914 Å), and is 11.3 Å thick, with its lowest 70% of atoms held and Al and Cu outermost. That cell is monoclinic, with β = 124.9°. In rev-vdW-DF2 it had the lowest surface energy of 43 endings of 6 low-index faces that aren't polar, each in its smallest cell, at chemical potentials midway between those of the film's equilibria with its two neighbouring solids. In rev-vdW-DF2's tests of this slab with Cl, CO and an adatom, a finer k-mesh than the energies' moved an energy of adsorption by up to 0.02 eV (1.6%), a wider cell (where the site was the same) by 0.01 eV (1.1%), and more held layers by 0.05 eV (3.6%), where the percentages are of those energies' mean size. The film is taken to be this form of the crystal, though it may grow in another, or be amorphous.", "method": "Plane-wave PAW DFT in our DFT code. rev-vdW-DF2 made the structures and vibrations, from starts that learned potentials proposed, and r²SCAN+rVV10, optB88-vdW and RPBE are single points on those structures. optB88-vdW is close kin to rev-vdW-DF2, so their agreement shows little, and RPBE has no dispersion, so it binds large fragments too weakly. A star marks what is adsorbed. Each fragment is alone in its cell on a clean face, where a film that grows is crowded and rough. Energies are electronic, with no zero-point energy unless they say so. The slab is Al60Cu55, with its lowest 80 atoms held, in a cell of 1.23 nm² by 30 Å, with a dipole correction. Its k-mesh is 2×2 shifted for structures and 3×3 shifted for energies, which are extrapolated from a Gaussian smearing of 0.2 eV. Each energy had a search for lower electronic states. rev-vdW-DF2's also tested for a magnet, and the other methods have spin only where it found one. Wavenumbers are with the slab held still, so by the reduced mass the stretch of a bond to one of its atoms is too low, by up to about half where that atom is much the lighter. Reactants and products are each at their lowest found, and apart, from runs that aren't among those timed here. Atoms count as bonded within 1.22 times the sum of their covalent radii plus 0.1 Å, and hollows of different stacking aren't told apart.", "search": "The learned potential PET-MAD began 18 scans and 40 guesses with the bonds half made, and refined the lowest, which it also tried at 24 other places. Another learned potential climbed from 32 copies of the lowest tops. DFT tried 3 of the lowest paths, and a lower one may exist. Moves between sites and conformers are taken to be faster than the step. One calculator jumped between all these structures, which is the likely cause of any warning on its trajectory's energy.", "known_errors": ["Against 15 barriers of small molecules on Ru, Rh, Ir and NiAl, derived from measurements (three are those of functionals that match molecular beams, one of them RPBE), the mean absolute error was 0.41 eV (46% of the mean size) in rev-vdW-DF2, 0.50 (55%) in r²SCAN+rVV10, 0.35 (39%) in optB88-vdW and 0.16 (18%) in RPBE. On average rev-vdW-DF2 put the 7 from the gas 0.56 eV (77%) too low, the 5 splittings on the surface 0.29 eV (31%) too low and the 3 recombinations 0.28 eV (22%) too high. In rev-vdW-DF2, 29 differences between them of over 0.2 eV (0.87 on average) were 58% off, and 86% had the right sign. So rev-vdW-DF2 missed our pass mark (0.2 eV and 25%, with differences under 50% off and 85% right in sign). RPBE met it. Trends between faces are barely tested. No measured case had a halogen, a precursor or a large ligand, or was on Mo or a silicide.", "A random 162 steps were searched again on PET-MAD alone, about three times as hard and from another seed. In rev-vdW-DF2 its top was over 0.1 eV lower (about 14% of a typical barrier) in 24, and that much higher in 11. Only 10 of the lower ones were converged saddles that lead to the products, and those were at most 0.5 eV lower.", "As a test of the program alone, VASP made r²SCAN+rVV10 single points on the same structures for 1099 steps of smaller fragments without spin. Its barriers differed from our DFT code's by a mean 0.004 eV (0.6% of their mean size), and by at most 0.03."], "outcome": "The top is a saddle that was converged on DFT's forces, with a negative curvature along its mode. DFT relaxations from its two sides gave the structures before and after it. Those could stop at 0.05 eV/Å, so either may be a shelf and no true minimum.", "top_above_the_reactants_eV": {"rev-vdW-DF2": 1.09, "r²SCAN+rVV10": 1.25, "optB88-vdW": 1.05, "RPBE": 1.28, "range": "0.23 eV, 20% of their mean size (0.20 eV without RPBE)"}, "reaction_energy_eV": {"rev-vdW-DF2": 0.15, "r²SCAN+rVV10": 0.26, "optB88-vdW": 0.08, "RPBE": 0.33, "range": "0.25 eV, 122% of their mean size (0.18 eV without RPBE)", "signs": "agree"}, "rates": {"about": "By transition-state theory, at kT/h over the highest in free energy of the top and the two sides, with no tunnelling, diffusion or count of equivalent paths. Where two fragments meet, a constant is per site, and is to be multiplied by both coverages. The adsorbate's atoms vibrate harmonically on a rigid slab, with imaginary modes and those under 50 cm⁻¹ raised to that, which understates the entropy of what is loosely bound.", "°C": [200, 300, 400], "forward": {"rev-vdW-DF2_zero_point_change_to_the_top_eV": -0.19, "rev-vdW-DF2_prefactor_over_the_top_at_300_°C_per_s": "1.3e+12", "log10_rate_constant_per_s": {"rev-vdW-DF2": [2.5, 4.2, 5.4], "r²SCAN+rVV10": [0.8, 2.8, 4.2], "optB88-vdW": [2.8, 4.5, 5.7], "RPBE": [0.4, 2.5, 3.9], "range": [2.4, 2.0, 1.8], "range_without_RPBE": [2.0, 1.7, 1.5]}}, "backward": {"rev-vdW-DF2_zero_point_change_to_the_top_eV": -0.05, "rev-vdW-DF2_prefactor_over_the_top_at_300_°C_per_s": "7.4e+12", "log10_rate_constant_per_s": {"rev-vdW-DF2": [3.4, 5.1, 6.2], "r²SCAN+rVV10": [2.8, 4.6, 5.9], "optB88-vdW": [2.9, 4.7, 5.9], "RPBE": [3.1, 4.9, 6.1], "range": [0.6, 0.5, 0.3], "range_without_RPBE": [0.6, 0.5, 0.3]}}}, "in_rev-vdW-DF2": {"apart": {"CH3CH(CH3)NCCH3*": "C to 1 Al; N to 1 Al", "CH3CH(CH3)NCCH2*": "C to 1 Al (×2); N to 1 Al", "H*": "H to 1 Al"}, "along_the_path": {"before": {"eV_against_the_top_on_the_structures_mesh": -1.05, "parting_C1–H2_Å": 1.1, "bonded": "C to 1 Al; N to 1 Al"}, "top": {"eV_against_the_top_on_the_structures_mesh": 0.0, "parting_C1–H2_Å": 1.72, "bonded": "H to 1 Al; C to 1 Al; N to 1 Al"}, "after": {"eV_against_the_top_on_the_structures_mesh": -0.33, "parting_C1–H2_Å": 3.22, "bonded": "H to 1 Al; C to 1 Al; N to 1 Al"}}, "at_the_top": {"bonds_to_the_slab_Å": {"H2–Al(s)": [1.74], "C5–Al(s)": [2.02], "N6–Al(s)": [1.92]}, "own_bonds_Å": {"C1–C5": 1.4, "C5–N6": 1.36, "N6–C7": 1.49, "C7–C9": 1.53, "C7–C13": 1.53}, "bader_charge_e": -1.66, "bader_charges_e": {"C1": -0.09, "C5": -0.12, "N6": -1.35, "C7": 0.33, "C9": 0.01, "C13": 0.01}, "work_function_eV": {"clean": 4.09, "with_it": 3.88}, "largest_move_of_a_slab_atom_Å": 0.45, "wavenumbers_cm-1": "762i 49 103 110 152 173 213 238 255 281 323 388 409 467 505 560 656 785 838 851 904 907 926 1014 1103 1104 1128 1156 1195 1304 1326 1343 1356 1363 1424 1426 1438 1445 1462 2912 2924 2930 2983 2993 3007 3010 3013 3087", "structure_Å": "C1 0.00 0.00 2.71; H2 -1.38 -0.46 1.79; H3 -0.34 -0.49 3.62; H4 -0.18 1.08 2.66; C5 0.93 -0.56 1.82; N6 1.33 -1.86 1.90; C7 1.23 -2.57 3.21; H8 1.31 -1.79 3.98; C9 2.43 -3.51 3.38; H10 3.38 -2.97 3.26; H11 2.40 -4.32 2.63; H12 2.41 -3.97 4.38; C13 -0.09 -3.31 3.39; H14 -0.95 -2.67 3.17; H15 -0.15 -4.18 2.72; H16 -0.19 -3.67 4.43; Al(s) -2.02 -0.88 0.23; Al(s) 1.28 0.54 0.16; Al(s) 1.52 -2.80 0.24"}}, "run_times": ["a search for a fragment's poses with the learned potential PET-MAD (131 atoms): 860 s on 16 vCPUs (AMD EPYC).", "a search for a step's saddles with the learned potential PET-MAD (131 atoms): 2,550 s on 16 vCPUs (AMD EPYC).", "rev-vdW-DF2 search for a saddle and its ends in our DFT code, with the learned potential PET-MAD choosing the steps (131 atoms): 2,310 s on 16 vCPUs (Intel Xeon).", "rev-vdW-DF2 relaxation of a slab in our DFT code (115 atoms): 109 s on 16 vCPUs (Intel Xeon).", "rev-vdW-DF2 single point on a slab in our DFT code, with a search for lower electronic states, 3 runs (115 to 131 atoms): 36 to 563 s each on 16 vCPUs (AMD EPYC).", "r²SCAN+rVV10 single point on a slab in our DFT code, with a search for lower electronic states, 2 runs (115 to 131 atoms): 228 to 371 s each on 16 vCPUs (AMD EPYC, Intel Xeon).", "optB88-vdW single point on a slab in our DFT code, with a search for lower electronic states, 2 runs (115 to 131 atoms): 135 to 142 s each on 16 vCPUs (Intel Xeon).", "RPBE single point on a slab in our DFT code, with a search for lower electronic states, 2 runs (115 to 131 atoms): 52 to 85 s each on 16 vCPUs (AMD EPYC).", "searches for saddles and their ends with a learned potential, and not DFT (131 atoms): 17 s on one shared H100.", "rev-vdW-DF2 force constants of an adsorbate by finite differences in our DFT code, 3 runs (131 atoms): 741 to 1,134 s each on 16 vCPUs (AMD EPYC, Intel Xeon)."]}